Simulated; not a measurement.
{"formula": "Sr3CaNb2O9", "space_group": "P2_1/c", "property": "relaxed structure and formation energy", "method": {"name": "r²SCAN", "program": "dft", "known_error": "On oxides and halides in our tests, it missed measured formation enthalpies by 0.07 eV per atom and volumes by 1% on average. Its competing phases and elements may have used any of our builds. Put on one zero, their energies agreed within 0.13 meV per atom in nine of ten, but about one magnetic run in fifty ended in another state."}, "notes": ["A learned potential took the relaxation's first steps, and DFT finished it. No distortion of lower symmetry was looked for, except any that an order of spins or orbitals brings, so the crystal may be unstable against one.", "The hull is built from a list of measured and predicted phases of these elements, in the same method. Most of those were relaxed by a learned potential and then loosely by DFT, which in a few left the potential's cell as it was.", "In our tests the cohesive energies of 22 transition metals missed by 0.4 eV per atom on average, and a compound carries its elements' errors in proportion.", "A label such as Sr1 counts that element's sites, in the structure's order.", "The formation energy is relative to fcc Sr (ferromagnetic in r²SCAN, unlike the real metal; the moments lower that metal by about 8 meV per Sr atom), fcc Ca, bcc Nb and O₂ molecules.", "Our list of phases has no other structure of this formula, so none was compared.", "In a wide-gap oxide of Ti, V, Nb, Ta, Mo or W, the gap in r²SCAN is typically 0 to 15% below the measured edge of absorption, by our tests."], "values": {"formation_energy_eV_per_atom": -3.239, "energy_above_hull_meV_per_atom": 0, "cohesive_energy_eV_per_atom": 6.3, "band_gap_eV": 3.68, "gap_is_direct": false, "least_direct_gap_eV": 3.7, "density_g_per_cm3": 5.09, "volume_Å3_per_atom": 13.76, "magnetic_order": "none", "dimensions_of_bonding": 3, "is_polar": false, "nearest_neighbours_Å": {"Nb–O": 1.91, "Ca–O": 2.26, "Sr–O": 2.46}, "neighbours": {"Sr1": "10 O (8 at 2.51 to 2.92 and 2 at 3.31 to 3.35 Å) [2 more O at 3.50 to 3.51 Å]", "Sr2": "8 O at 2.46 to 2.89 Å [2 more O at 3.22 to 3.29 Å]", "Sr3": "10 O at 2.51 to 3.28 Å [1 more O at 3.47 Å]", "Ca1 and Ca2": "6 O at 2.26 to 2.30 Å [CaO₆ octahedron, angles 86 to 94°]", "Nb1 and Nb2": "6 O at 1.91 to 2.16 Å [NbO₆ octahedron, uneven bonds, angles 85 to 95°]", "O1 and O7": "1 Nb at 1.91 to 1.92 Å, 1 Ca at 2.27 to 2.29 Å and 3 Sr at 2.49 to 2.91 Å", "O2": "1 Nb at 1.91 Å, 1 Ca at 2.28 Å and 3 Sr (1 at 2.51, 1 at 2.82 and 1 at 2.92 Å)", "O3 and O8": "1 Nb at 1.91 to 1.92 Å, 1 Ca at 2.26 Å and 3 Sr (2 at 2.46 to 2.71 and 1 at 3.11 to 3.31 Å)", "O4": "2 Nb at 2.06 and 2.16 Å (160° apart) and 2 Sr at 2.52 and 2.66 Å", "O5 and O6": "2 Nb at 2.08 to 2.15 Å (157 to 159° apart) and 3 Sr at 2.56 to 2.89 Å", "O9": "1 Nb at 1.91 Å, 1 Ca at 2.30 Å and 4 Sr (2 at 2.57 to 2.65 and 2 at 3.28 to 3.29 Å)"}, "shortest_distances_of_other_pairs_Å": {"Sr–Nb": 3.35, "Sr–Ca": 3.38, "Sr–Sr": 3.97}, "lowest_mixture_of_other_formulas": [{"formula": "Sr5Nb4O15", "space_group": "P-3c1", "share_of_atoms": 0.533, "formation_energy_eV_per_atom": -3.215, "structure_is_from": "the Materials Project"}, {"formula": "Sr4Nb2O9", "space_group": "P6_3/m", "share_of_atoms": 0.333, "formation_energy_eV_per_atom": -3.182, "structure_is_from": "the Materials Project"}, {"formula": "CaO", "space_group": "Fm-3m", "share_of_atoms": 0.133, "formation_energy_eV_per_atom": -3.219, "structure_is_from": "the Materials Project"}], "energy_above_that_mixture_meV_per_atom": -34}, "structure": {"cell": {"a": 14.235, "b": 5.816, "c": 9.972, "beta": 90.26}, "sites": [["Sr", "4e", 0.0863, 0.0376, 0.3362], ["Sr", "4e", 0.2523, 0.5334, 0.5088], ["Sr", "4e", 0.4077, 0.034, 0.667], ["Ca", "2a", 0, 0, 0], ["Ca", "2b", 0.5, 0, 0], ["Nb", "4e", 0.1627, 0.5057, 0.172], ["Nb", "4e", 0.3366, 0.0031, 0.3388], ["O", "4e", 0.0648, 0.1875, 0.6042], ["O", "4e", 0.0927, 0.7212, 0.6353], ["O", "4e", 0.1197, 0.0245, 0.8529], ["O", "4e", 0.2268, 0.5152, 0.9878], ["O", "4e", 0.2507, 0.2156, 0.2202], ["O", "4e", 0.2728, 0.7244, 0.2435], ["O", "4e", 0.3794, 0.2287, 0.9325], ["O", "4e", 0.4037, 0.6998, 0.9557], ["O", "4e", 0.435, 0.0211, 0.21]], "relaxed_in": "r²SCAN", "before_relaxation": {"source": "a guess, made by putting other elements into another crystal's structure, and relaxing or resizing it with learned potentials", "space_group": "P2_1/c", "cell": {"a": 14.23, "b": 5.822, "c": 9.982, "beta": 90.32}, "sites": [["Sr", "4e", 0.0876, 0.0353, 0.3361], ["Sr", "4e", 0.2526, 0.5319, 0.509], ["Sr", "4e", 0.4065, 0.0325, 0.6667], ["Ca", "2a", 0, 0, 0], ["Ca", "2b", 0.5, 0, 0], ["Nb", "4e", 0.1623, 0.5048, 0.1718], ["Nb", "4e", 0.3371, 0.0022, 0.3386], ["O", "4e", 0.0639, 0.187, 0.6049], ["O", "4e", 0.0931, 0.7216, 0.6349], ["O", "4e", 0.1198, 0.0254, 0.8531], ["O", "4e", 0.227, 0.514, 0.9896], ["O", "4e", 0.2513, 0.2166, 0.2209], ["O", "4e", 0.2725, 0.7271, 0.2443], ["O", "4e", 0.3802, 0.2317, 0.9344], ["O", "4e", 0.4022, 0.7034, 0.9566], ["O", "4e", 0.4361, 0.0211, 0.2114]]}}, "notes_on_the_results": {"notes": ["Through its 10 O, Sr1 shares faces with 2 Sr, 1 Ca and 3 Nb, edges with 3 Sr, 2 Ca and 2 Nb, and corners with 9 Sr. Through its 8 O, Sr2 shares faces with 3 Sr and 2 Nb, edges with 2 Sr, 2 Ca and 2 Nb, and corners with 5 Sr and 2 Nb. Through its 10 O, Sr3 shares faces with 1 Sr, 1 Ca and 3 Nb, edges with 5 Sr, 2 Ca and 2 Nb, and corners with 8 Sr. Through its 6 O, each Ca shares faces with 2 Sr, edges with 6 Sr, and corners with 6 Nb. Through its 6 O, each Nb shares faces with 4 Sr, edges with 3 Sr, and corners with 1 Sr, 3 Ca and 3 Nb (Nb–O–Nb 157 to 160°).", "The relaxed crystal is itself among the listed phases, one built by analogy with a form of Sr₃CaRu₂O₉.", "No moments survive from a start with parallel spins.", "The band gap is indirect, from the zone-boundary point k = (0.5, 0, 0) to Γ. At their nearest, the two edges' k-points lie 0.22 Å⁻¹ apart. The least direct gap lies at Γ. Here k is in the reciprocal axes of the conventional cell."]}, "run_times": {"relaxation_and_ground_state": ["The learned potential PET-MAD, first guess at the structure, which DFT may not use (60 atoms): 27 s on 4 vCPUs (AMD EPYC).", "r²SCAN single point, 2 runs (60 atoms): 17 s (12 k-points, spin-polarised) and 39 s (48 k-points) on 16 vCPUs (AMD EPYC).", "r²SCAN relaxation (60 atoms, 12 k-points, 5 steps): 17 s on 16 vCPUs (AMD EPYC).", "r²SCAN single point with band energies, 2 runs (60 atoms, 12 k-points): 45 s (bands at 41 k-points) and 46 s (bands at 45 k-points) on 16 vCPUs (AMD EPYC).", "Together these used 46 vCPU-minutes."]}}